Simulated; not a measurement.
{"formula": "LaMnNiSi2", "space_group": "I-4m2", "property": "plasma frequency and Fermi velocity", "method": {"name": "r²SCAN", "program": "The DFT code and BoltzTraP2 26.3.1", "known_error": "In our tests on 28 metals, its plasma frequencies missed the measured ones by 13% in the median and were mostly too high, most of all in the magnets Fe and FeSn, at 1.7 and 2.6 times the measured."}, "notes": ["BoltzTraP2 interpolated the bands from 210 irreducible k-points. The sums over the Fermi surface are at 300 K, without spin–orbit coupling. The plasma frequency is Drude's, unscreened. All electrons are taken to have one mean free path λ, which isn't calculated. Correlations that make electrons heavier are left out.", "These are the figures of the magnetic order that is given, and can change much with that order.", "The remaining notes are on the crystal's structure and ground state.", "r²SCAN can give a metal moments that are too large, or that the real one lacks, and can choose the wrong order."], "values": {"plasma_frequency_eV": 3.76, "rms_fermi_velocity_1e5_m_per_s": 5.16, "resistivity_times_mean_free_path_1e-16_ohm_m2": 20.2, "lowest_plasma_frequency_eV": 3.37, "highest_plasma_frequency_eV": 4.43, "resistivity_times_mean_free_path_along_best_axis_1e-16_ohm_m2": 15.5, "resistivity_times_mean_free_path_along_worst_axis_1e-16_ohm_m2": 23.9, "spin_polarisation_of_current_percent": 82}, "structure": {"cell": {"a": 4.142, "c": 10.095}, "sites": [["La", "2a", 0, 0, 0], ["Mn", "2c", 0, 0.5, 0.25], ["Ni", "2d", 0, 0.5, 0.75], ["Si", "4e", 0, 0, 0.3759]], "relaxed_in": "r²SCAN", "starting_structure": "a calculated one from the Open Quantum Materials Database"}, "ground_state": {"method": "r²SCAN", "program": "dft", "energy_above_hull_meV_per_atom": 12, "magnetic_order": "ferromagnetic"}, "notes_on_the_results": {"notes": ["The plasma frequency is 3.37 eV in the ab plane and 4.43 along c, with a root mean square of 3.76.", "The resistivity times λ is 23.9 × 10⁻¹⁶ Ω m² in the ab plane and 15.5 along c, with a harmonic mean of 20.2.", "The mean plasma frequency is 3.58 eV for the majority spin and 1.13 eV for the minority spin, which add in squares. In these sums the two spins have 0.20 and 0.15 states per eV and atom, with root-mean-square velocities of 6.50 and 2.37 × 10⁵ m/s. With one relaxation time, the current's spin polarisation is 82%, in favour of the majority spin."]}, "run_times": {"this_property": ["r²SCAN single point with band energies (5 atoms, 972 k-points, bands at 89 k-points, spin-polarised): 37 s on 4 vCPUs (AMD EPYC).", "r²SCAN single point with band energies, 2 runs (5 atoms, 972 k-points, spin-polarised): 13 s (bands at 210 k-points) and 17 s (bands at 320 k-points) on 16 vCPUs (AMD EPYC).", "BoltzTraP2, band interpolation and Boltzmann transport, 2 runs (5 atoms, 6 bands): 10 s (89 irreducible k-points) and 10 s (210 irreducible k-points) on 4 vCPUs (AMD EPYC).", "Together these used 12 vCPU-minutes."]}}